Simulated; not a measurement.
{"formula": "BaCuGa", "space_group": "P-1", "property": "plasma frequency and Fermi velocity", "method": {"name": "r²SCAN+rVV10", "program": "The DFT code and BoltzTraP2 26.3.1", "known_error": "In our tests on 28 metals, its plasma frequencies missed the measured ones by 13% in the median and were mostly too high, most of all in the magnets Fe and FeSn, at 1.7 and 2.6 times the measured."}, "notes": ["BoltzTraP2 interpolated the bands from 661 irreducible k-points. The sums over the Fermi surface are at 300 K, without spin–orbit coupling. The plasma frequency is Drude's, unscreened. All electrons are taken to have one mean free path λ, which isn't calculated. Correlations that make electrons heavier are left out.", "These are the figures of the magnetic order that is given, and can change much with that order."], "caution": "The crystal's structure or ground state is in some doubt; see the notes after the results.", "structure": {"cell": {"a": 4.303, "b": 4.416, "c": 9.344, "alpha": 92.31, "beta": 92.51, "gamma": 97.43}, "sites": [["Ba", "2i", 0.2182, 0.2298, 0.2911], ["Cu", "2i", 0.2215, 0.8207, 1.0009], ["Ga", "2i", 0.2867, 0.317, 0.8952]], "relaxed_in": "r²SCAN+rVV10", "starting_structure": "a calculated one from the Alexandria database"}, "values": {"plasma_frequency_eV": 2.83, "rms_fermi_velocity_1e5_m_per_s": 4.19, "resistivity_times_mean_free_path_1e-16_ohm_m2": 26.8, "lowest_plasma_frequency_eV": 1.99, "highest_plasma_frequency_eV": 3.26, "resistivity_times_mean_free_path_along_best_axis_1e-16_ohm_m2": 21.0, "resistivity_times_mean_free_path_along_worst_axis_1e-16_ohm_m2": 48.2, "spin_polarisation_of_current_percent": -9}, "ground_state": {"method": "r²SCAN+rVV10", "program": "dft", "energy_above_hull_meV_per_atom": 61, "magnetic_order": "ferromagnetic", "kind_of_order_is_decided_in_this_method": false}, "notes_on_the_results": {"notes": ["The plasma frequency is 3.26 eV at 18° from a, 3.08 at 18° from the normal to the ac plane and 1.99 at 2° from c, with a root mean square of 2.83.", "The resistivity times λ is 21.0 × 10⁻¹⁶ Ω m² at 20° from a, 22.9 at 20° from the normal to the ac plane and 48.2 at 2° from c, with a harmonic mean of 26.8.", "The mean plasma frequency is 1.92 eV for the majority spin and 2.09 eV for the minority spin, which add in squares. In these sums the two spins have 0.25 and 0.27 states per eV and atom, with root-mean-square velocities of 4.09 and 4.28 × 10⁵ m/s. With one relaxation time, the current's spin polarisation is 9%, in favour of the minority spin.", "The remaining notes are on the crystal's structure and ground state.", "The crystal lies 61 meV per atom above another structure of this formula, one from Alexandria in space group P2_13.", "The magnetic order is undecided, since no order with opposed spins was tried. DFT often gives a metal weak moments that the real one lacks, so this one's may not be real."]}, "run_times": {"this_property": ["r²SCAN+rVV10 single point with band energies, 3 runs (6 atoms, 528 k-points, spin-polarised): from 34 s (bands at 243 k-points) to 45 s (bands at 661 k-points) on 16 vCPUs (AMD EPYC), summing to 2.0 min.", "BoltzTraP2, band interpolation and Boltzmann transport, 2 runs (6 atoms, 8 bands): 4 s (243 irreducible k-points) and 5 s (661 irreducible k-points) on 4 vCPUs (AMD EPYC).", "Together these used 32 vCPU-minutes."]}}